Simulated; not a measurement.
{"formula": "TaVCo", "space_group": "Amm2", "property": "orbital make-up of the electronic states", "method": {"name": "r²SCAN, with Löwdin's projections of the states", "program": "our DFT code", "known_error": "In our tests on 61 crystals, our DFT code and VASP agreed within 0.05 eV on a centre and 1 point on a share nine times in ten, but another choice of orbitals often changes a share by 10 to 60% of itself, and typically moves a centre by 0.1 eV, or by 0.3 for an early metal's d and 0.7 for a metal's p."}, "notes": ["Our DFT code projects the states on free atoms' orbitals, made orthogonal by Löwdin's method, and our own script averages over energy, so counts and shares are approximate.", "A shell's centre is the mean energy of the middle 80% of its filled states, over all its element's atoms, and its marks are the means around their 10% and 90% points. Its count includes its share of the bonds, so a formally empty shell has one too.", "Energies are from the Fermi level, and states are counted down to −12 eV, or −17 for Ta 5d and V 3d. A shell may have gaps between its marks, so its centre is a mean and needn't be a level. Weight in a distant band can pull a mark far out, and the centre too.", "Densities of states are of both spins, and are converged to about 5%, except beside narrow peaks and in dips. Those at the Fermi level are averaged over about 0.1 eV, so beside a steep edge they take in its tail.", "The rest of the states lies in shells that aren't named, such as most elements' outer s, or in no orbital, as between the atoms. Most metals' empty p shells aren't projected on, so their neighbours' counts and shares take in part of that weight.", "These states are calculated without spin–orbit coupling, which would split Ta 5d.", "The remaining notes are on the crystal's structure and ground state.", "r²SCAN puts the magnetic metals Cr, Fe and Co too low in energy beside many of their compounds, so one that has been made can seem unstable, most of all where that element is among its competing phases.", "r²SCAN can give a metal moments that are too large, or that the real one lacks, and can choose the wrong order."], "structure": {"cell": {"a": 7.994, "b": 4.933, "c": 8.388}, "sites": [["Ta", "4c", 0.194, 0, 0], ["Ta", "4c", 0.3153, 0, 0.3351], ["V", "2a", 0, 0, 0.4933], ["V", "2b", 0.5, 0, 0.8255], ["V", "4d", 0, 0.2456, 0.2486], ["Co", "4c", 0.2543, 0, 0.664], ["Co", "4e", 0.5, 0.2433, 0.0753]], "relaxed_in": "r²SCAN", "starting_structure": "a calculated one from the Materials Project"}, "values": {"filled_shells": {"Ta 5d": {"electrons_per_atom": 4.1, "centre_eV": -2.22, "lower_mark_eV": -4.5, "upper_mark_eV": -0.5}, "V 3d": {"electrons_per_atom": 4.0, "centre_eV": -1.88, "lower_mark_eV": -4.0, "upper_mark_eV": -0.5}, "Co 3d": {"electrons_per_atom": 7.8, "centre_eV": -2.59, "lower_mark_eV": -4.2, "upper_mark_eV": -0.9}}, "states_at_the_fermi_level_per_eV_per_atom": 0.87, "mean_states_per_eV_per_atom_in_ranges_from_the_fermi_level": {"−1.5 to 0 eV": 1.11, "−0.3 to 0 eV": 0.84, "0 to 0.3 eV": 0.98, "0 to 1.5 eV": 0.99}, "shares_at_the_fermi_level_percent": {"V 3d": 34, "Co 3d": 31, "Ta 5d": 28, "the rest": 7}, "states_at_the_fermi_level_per_eV_per_atom_of_its_element": {"Ta 5d": 0.72, "V 3d": 0.89, "Co 3d": 0.8}}, "ground_state": {"method": "r²SCAN", "program": "our DFT code", "energy_above_hull_meV_per_atom": 29, "magnetic_order": "antiferromagnetic"}, "notes_on_the_results": {"notes": ["Within 1.5 eV of the Fermi level the density of states, per eV and atom and averaged over about 0.1 eV, is highest (1.57) at the lower end of that range. Within 1.5 eV of the Fermi level it is lowest (0.80) at +0.95 eV.", "The remaining notes are on the crystal's structure and ground state.", "Another structure of this formula, one from OQMD in space group Amm2 too but with its atoms arranged differently, lies 12 meV per atom below the crystal."]}, "run_times": {"this_property": ["Our DFT code, r²SCAN single point with density of states (24 atoms, 192 k-points, 1,280-point k-mesh for the density of states, spin-polarised): 13 min on 16 vCPUs (Intel Xeon)."]}}